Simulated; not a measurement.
{"material": "amorphous Si₀.₈Zr₀.₂O₂ on Ga₂AsSb", "family": "amorphous insulators on silicon, germanium and other cubic channels", "design": {"channel": "Ga2AsSb", "host": "Si", "guest": "Zr", "share": 0.2, "nitrogen": 0}, "what": "one cell of amorphous Si₀.₈Zr₀.₂O₂", "formula": "Zr7O70Si28", "method": "Quenched from the melt with the learned potential PET-MAD, which also gave the vibrations, and relaxed with its cell in r²SCAN (our DFT code). The gap with vibrations is from one snapshot, so its difference from the gap at rest is noisy. A gap is at Γ. It passes over one filled level for every 20 anions, and up to as many empty ones that are spread over fewer than ten atoms. The optical permittivity is from r²SCAN in VASP.", "check_against_measurements": {"summary": "This method failed its check, against internal photoemission from one group on 12 channels and photoemission from seven groups on silicon. Between channels, a change in the insulator's conduction edge over the channel's valence edge was 0.68 eV off (root mean square), where 0.5 was allowed and predicting no change gives 0.70. A change of insulator was 0.69 eV off for electrons, against 0.64, and 0.87 for holes, against 0.92. Without silica, both were about twice as far off as predicting no change. Against internal photoemission, the conduction edges of insulators other than silica lay 0.5 eV too low on silicon, on average, and 0.5 eV too high on germanium. Barriers for holes were 0.7 eV too high on average, and Al₂O₃'s and HfO₂'s on silicon 0.9 to 2.3 eV too high. Nine of the alloy channels weren't compared, SiGe among them. The channel's gap, which the barrier for electrons subtracts, is unchecked, as are the density, the permittivity and the bonds.", "properties": {}}, "caveats": ["By our own rule, a cell is partly crystallised if its cations' strongest Bragg peak is over half a perfect crystal's. Glassy ones have 0.15 to 0.4 of it, and some lie between.", "The hybrid's gaps of these glasses can miss those of real films by about 2 eV either way. Silica's is 9.9 eV against a measured 8.9 (Afanas'ev and Stesmans, 2000)."], "quench_ps": 13.8, "partly_crystallised": false, "density_g_cm3": 2.578, "optical_permittivity_zz": 2.361, "gap_ev": {"r2scan": 5.688, "hse06": 6.38, "dielectric_dependent_pbe0": 8.945, "dielectric_dependent_pbe0_with_vibrations": 8.68}, "cations": {"Si": {"anions_around": 4.036, "median_bond_angstrom": 1.62}, "Zr": {"anions_around": 5.286, "median_bond_angstrom": 2.028}}, "largest_force_left_ev_angstrom": 0.045, "structure_from_learned_potential": {"lattice_angstrom": [[11.798, 0.0, 0.0], [0.0, 11.798, 0.0], [0.0, 0.0, 11.798]], "sites_fractional": [["O", 0.2549, 0.2251, 0.0544], ["Si", 0.0808, 0.1599, 0.54], ["Si", 0.5399, 0.0547, 0.1278], ["O", 0.7389, 0.4925, 0.8351], ["Si", 0.4321, 0.9812, 0.9103], ["O", 0.659, 0.5928, 0.017], ["O", 0.4742, 0.3295, 0.1926], ["Si", 0.3261, 0.23, 0.5157], ["O", 0.2964, 0.575, 0.6011], ["O", 0.4887, 0.4577, 0.4492], ["Si", 0.0318, 0.9318, 0.6169], ["O", 0.2621, 0.5722, 0.8189], ["O", 0.7357, 0.7879, 0.5459], ["Si", 0.4458, 0.7423, 0.8713], ["O", 0.0229, 0.642, 0.5199], ["O", 0.2053, 0.1105, 0.2784], ["O", 0.1402, 0.035, 0.0831], ["O", 0.1834, 0.64, 0.0237], ["O", 0.1124, 0.8527, 0.5427], ["Si", 0.0538, 0.1144, 0.7747], ["O", 0.6121, 0.1914, 0.4314], ["O", 0.6237, 0.9828, 0.2102], ["Si", 0.2382, 0.4641, 0.5434], ["O", 0.9897, 0.0985, 0.2535], ["O", 0.8521, 0.2003, 0.9993], ["O", 0.7107, 0.0917, 0.8504], ["O", 0.0874, 0.9872, 0.7316], ["Zr", 0.4359, 0.7005, 0.1821], ["O", 0.5099, 0.0126, 0.8014], ["O", 0.4322, 0.1562, 0.5626], ["O", 0.7237, 0.5178, 0.6115], ["Si", 0.665, 0.727, 0.9988], ["Zr", 0.1452, 0.7635, 0.1379], ["Zr", 0.3799, 0.4787, 0.3113], ["O", 0.5789, 0.7621, 0.8992], ["O", 0.0316, 0.2359, 0.4372], ["O", 0.7113, 0.3882, 0.4364], ["O", 0.7042, 0.9003, 0.7379], ["Zr", 0.3301, 0.2122, 0.2343], ["O", 0.3777, 0.8577, 0.8916], ["Si", 0.209, 0.11, 0.9892], ["O", 0.5167, 0.9762, 0.0181], ["O", 0.2422, 0.4836, 0.4098], ["O", 0.6325, 0.0743, 0.6291], ["O", 0.7904, 0.7724, 0.9771], ["O", 0.1024, 0.9015, 0.2643], ["Si", 0.5682, 0.1746, 0.5623], ["Si", 0.7184, 0.4771, 0.9746], ["O", 0.2862, 0.4399, 0.9856], ["O", 0.5964, 0.1717, 0.0842], ["Si", 0.2152, 0.3614, 0.0705], ["Si", 0.783, 0.4948, 0.4802], ["O", 0.8232, 0.1944, 0.3762], ["O", 0.0084, 0.0423, 0.5348], ["Si", 0.8768, 0.8617, 0.0414], ["Zr", 0.0567, 0.7659, 0.4058], ["O", 0.2497, 0.372, 0.2025], ["Si", 0.9518, 0.2091, 0.3282], ["O", 0.4604, 0.4924, 0.7239], ["O", 0.6889, 0.3018, 0.2354], ["Si", 0.7079, 0.2664, 0.3671], ["Zr", 0.5522, 0.4429, 0.5946], ["O", 0.9278, 0.5294, 0.7004], ["O", 0.0682, 0.2043, 0.6709], ["O", 0.7621, 0.61, 0.4115], ["Si", 0.7977, 0.5599, 0.7299], ["Si", 0.6879, 0.8635, 0.2102], ["O", 0.9105, 0.4556, 0.4968], ["O", 0.8148, 0.8762, 0.1651], ["Si", 0.835, 0.0973, 0.9104], ["O", 0.4239, 0.7039, 0.7422], ["O", 0.8652, 0.9795, 0.9729], ["Si", 0.1092, 0.032, 0.2234], ["Si", 0.9995, 0.5237, 0.5795], ["O", 0.402, 0.6484, 0.9636], ["Si", 0.64, 0.0207, 0.7559], ["Si", 0.7707, 0.749, 0.4196], ["Si", 0.2798, 0.5743, 0.9565], ["O", 0.4264, 0.0814, 0.1943], ["O", 0.4276, 0.6474, 0.335], ["O", 0.5935, 0.2892, 0.6322], ["O", 0.1276, 0.1466, 0.8857], ["Si", 0.5936, 0.3006, 0.1331], ["O", 0.115, 0.6784, 0.2755], ["O", 0.0017, 0.8161, 0.054], ["Si", 0.7877, 0.8163, 0.6699], ["O", 0.9133, 0.8693, 0.6553], ["O", 0.8414, 0.4605, 0.0297], ["O", 0.3567, 0.2706, 0.3885], ["O", 0.6794, 0.8025, 0.3315], ["Si", 0.3578, 0.5838, 0.7219], ["O", 0.3239, 0.06, 0.9351], ["O", 0.3076, 0.3492, 0.5846], ["O", 0.8939, 0.7926, 0.3854], ["O", 0.6145, 0.7753, 0.1234], ["O", 0.9473, 0.3153, 0.242], ["O", 0.6363, 0.378, 0.025], ["O", 0.3896, 0.5483, 0.1542], ["Zr", 0.9272, 0.3271, 0.0781], ["O", 0.1115, 0.449, 0.5952], ["O", 0.9215, 0.1173, 0.8065], ["O", 0.2166, 0.1489, 0.5224], ["O", 0.7856, 0.6955, 0.7391], ["O", 0.3101, 0.802, 0.1542], ["O", 0.0831, 0.363, 0.0383]]}, "structure_after_r2scan": {"lattice_angstrom": [[11.849, -0.018, 0.096], [-0.018, 12.05, 0.192], [0.096, 0.192, 11.482]], "sites_fractional": [["O", 0.2575, 0.213, 0.0511], ["Si", 0.0852, 0.1601, 0.5359], ["Si", 0.5405, 0.062, 0.1282], ["O", 0.7304, 0.4992, 0.8335], ["Si", 0.4274, 0.9782, 0.9084], ["O", 0.6695, 0.6013, 0.023], ["O", 0.4703, 0.3341, 0.1941], ["Si", 0.3267, 0.2334, 0.5243], ["O", 0.2951, 0.5682, 0.6137], ["O", 0.4838, 0.4449, 0.4527], ["Si", 0.0273, 0.9355, 0.6156], ["O", 0.281, 0.574, 0.8437], ["O", 0.7279, 0.7846, 0.5448], ["Si", 0.4535, 0.7417, 0.869], ["O", 0.0234, 0.6474, 0.5284], ["O", 0.2035, 0.0995, 0.2851], ["O", 0.1384, 0.0303, 0.0854], ["O", 0.1892, 0.6403, 0.0308], ["O", 0.1097, 0.857, 0.5452], ["Si", 0.0455, 0.1148, 0.7739], ["O", 0.6116, 0.2038, 0.4341], ["O", 0.6334, 0.9889, 0.1988], ["Si", 0.2394, 0.4632, 0.5502], ["O", 0.9886, 0.0989, 0.2557], ["O", 0.8416, 0.1962, 0.002], ["O", 0.7062, 0.08, 0.858], ["O", 0.0747, 0.9888, 0.7352], ["Zr", 0.4367, 0.6944, 0.1642], ["O", 0.5078, 0.0085, 0.7968], ["O", 0.4343, 0.1653, 0.5739], ["O", 0.7264, 0.5243, 0.6065], ["Si", 0.6722, 0.7325, 0.9922], ["Zr", 0.1471, 0.7604, 0.1375], ["Zr", 0.3806, 0.4633, 0.3033], ["O", 0.5874, 0.7627, 0.8883], ["O", 0.0383, 0.2378, 0.4304], ["O", 0.7164, 0.3959, 0.4316], ["O", 0.7018, 0.9003, 0.7343], ["Zr", 0.3252, 0.2026, 0.2411], ["O", 0.3844, 0.8523, 0.8966], ["Si", 0.2054, 0.1042, 0.9855], ["O", 0.5055, 0.9871, 0.0208], ["O", 0.2512, 0.4843, 0.4121], ["O", 0.6376, 0.0818, 0.63], ["O", 0.7963, 0.7801, 0.9677], ["O", 0.097, 0.8996, 0.2687], ["Si", 0.5699, 0.1835, 0.5696], ["Si", 0.7166, 0.4843, 0.9763], ["O", 0.2861, 0.4278, 0.9869], ["O", 0.5893, 0.1811, 0.0808], ["Si", 0.2124, 0.345, 0.0665], ["Si", 0.7864, 0.5018, 0.4729], ["O", 0.8244, 0.2014, 0.3822], ["O", 0.0124, 0.0457, 0.5288], ["Si", 0.8823, 0.862, 0.0373], ["Zr", 0.052, 0.7712, 0.4088], ["O", 0.2418, 0.3541, 0.2031], ["Si", 0.9521, 0.2094, 0.3271], ["O", 0.4675, 0.494, 0.7279], ["O", 0.6885, 0.304, 0.2318], ["Si", 0.7111, 0.2744, 0.3682], ["Zr", 0.5572, 0.444, 0.5958], ["O", 0.9245, 0.5262, 0.7034], ["O", 0.0666, 0.2041, 0.6672], ["O", 0.7615, 0.6155, 0.4016], ["Si", 0.7964, 0.5643, 0.7271], ["Si", 0.6871, 0.8673, 0.2031], ["O", 0.914, 0.4663, 0.4898], ["O", 0.8164, 0.8719, 0.1625], ["Si", 0.831, 0.0961, 0.9122], ["O", 0.4286, 0.7015, 0.7402], ["O", 0.8763, 0.9823, 0.972], ["Si", 0.1048, 0.0284, 0.2279], ["Si", 0.9996, 0.5262, 0.5805], ["O", 0.4201, 0.6516, 0.975], ["Si", 0.6398, 0.0176, 0.756], ["Si", 0.7661, 0.7511, 0.4154], ["Si", 0.2965, 0.5653, 0.9906], ["O", 0.4345, 0.0839, 0.2109], ["O", 0.4606, 0.6133, 0.307], ["O", 0.5974, 0.2931, 0.6411], ["O", 0.1194, 0.1438, 0.8861], ["Si", 0.5897, 0.3051, 0.1328], ["O", 0.1087, 0.68, 0.2802], ["O", 0.0054, 0.8146, 0.051], ["Si", 0.7841, 0.817, 0.6668], ["O", 0.9066, 0.8742, 0.6475], ["O", 0.8397, 0.4578, 0.0261], ["O", 0.3544, 0.273, 0.3906], ["O", 0.6735, 0.8061, 0.3285], ["Si", 0.363, 0.5809, 0.733], ["O", 0.3135, 0.0493, 0.9238], ["O", 0.3, 0.3461, 0.594], ["O", 0.89, 0.7961, 0.3854], ["O", 0.615, 0.7845, 0.1138], ["O", 0.9455, 0.3128, 0.2348], ["O", 0.6284, 0.3899, 0.0251], ["O", 0.3511, 0.5516, 0.1385], ["Zr", 0.9233, 0.3226, 0.0681], ["O", 0.1094, 0.451, 0.5958], ["O", 0.9131, 0.1263, 0.8023], ["O", 0.2212, 0.1483, 0.5261], ["O", 0.7892, 0.6968, 0.7381], ["O", 0.3132, 0.7962, 0.1679], ["O", 0.0826, 0.3437, 0.0283]]}, "run_times": ["r²SCAN and HSE06 on the channel's crystal in our DFT code (8 atoms): 91 s on 16 vCPUs (AMD EPYC).", "melt, quench and vibrations of the glass with PET-MAD, 6 runs (105 atoms): 2,096 to 2,919 s each on 4 vCPUs (AMD EPYC).", "r²SCAN relaxation of the glass in our DFT code, 6 runs (105 atoms): 147 to 298 s each on 16 vCPUs (AMD EPYC, Intel Xeon).", "levels of the glass in our DFT code, once with HSE06 and twice with dielectric-dependent PBE0, 6 runs (105 atoms): 172 to 448 s each on 16 vCPUs (AMD EPYC, Intel Xeon).", "melt and quench of the insulator on the channel with PET-MAD, 10 runs (250 atoms): 968 to 1,474 s each on 16 vCPUs (AMD EPYC).", "r²SCAN relaxation of the stack in our DFT code, 10 runs (250 atoms): 238 to 659 s each on 16 vCPUs (AMD EPYC, Intel Xeon)."]}